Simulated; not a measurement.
{"formula": "Y2Cu2Sn3", "space_group": "Cmcm", "property": "electric field gradients and quadrupole couplings", "method": {"name": "r²SCAN", "program": "dft", "known_error": "In our tests on 74 crystals, 83 quadrupole couplings of various elements lay typically 10% from the measured ones, and within 25% four times in five, though small ones can be far off."}, "notes": ["The gradients are for atoms at rest. Vzz is the tensor's principal value of largest size. A coupling is the size of eQVzz/h, for the isotope's tabulated quadrupole moment Q (Stone, IAEA, INDC(NDS)-0833, 2021). A site's number counts its element's sites in the structure's order.", "Spin–orbit coupling is left out, which can move the gradients at and beside Sn. In our tests it moved some heavy elements' by next to nothing, and Bi's in Bi₂Se₃ by over half.", "The remaining notes are on the crystal's structure and ground state.", "r²SCAN puts grey tin, the reference for Sn, about 0.1 eV per atom too far below white tin, the metal (against the real difference in Mehl et al., arXiv:2010.07168). So a metal's formation energy can be about 0.1 eV too high for each Sn atom, as our fit to measured intermetallics also finds, with a wide scatter. That changes its energy above the hull only where elemental Sn is a competing phase."], "caution": "Some of these results are doubtful; see the notes after them.", "structure": {"cell": {"a": 4.502, "b": 19.343, "c": 7.05}, "sites": [["Y", "4c", 0, 0.0407, 0.25], ["Y", "4c", 0, 0.8395, 0.25], ["Cu", "8f", 0, 0.2966, 0.5549], ["Sn", "4c", 0, 0.2143, 0.25], ["Sn", "8f", 0, 0.4272, 0.0451]], "relaxed_in": "r²SCAN", "starting_structure": "a guess, made by putting other elements into a known structure and scaling its cell"}, "values": {"sites": {"Y1": {"Vzz_1e21_V_per_m2": -3.6, "asymmetry": 0.82}, "Y2": {"Vzz_1e21_V_per_m2": -3.27, "asymmetry": 0.93}, "Cu": {"Vzz_1e21_V_per_m2": -1.57, "asymmetry": 0.7, "Vzz_axis": "along c (towards a neighbouring Cu)", "isotope": "63Cu", "quadrupole_coupling_size_MHz": 8.38, "highest_NQR_line_MHz": 4.52}, "Sn1": {"Vzz_1e21_V_per_m2": 5.06, "asymmetry": 0.77}, "Sn2": {"Vzz_1e21_V_per_m2": -14.8, "asymmetry": 0.15}}}, "ground_state": {"method": "r²SCAN", "program": "dft", "energy_above_hull_meV_per_atom": 46, "magnetic_order": "none"}, "notes_on_the_results": {"notes": ["By Löwdin's projections, Cu's d orbitals hold 9.76 electrons, and dxy + dx²−y² − (dxz + dyz)/2 − dz² is +0.01, with z along the axis of Vzz. These counts move charge from anions to cations, so they compare only between sites with like neighbours, and to about 0.03 electron. A positive imbalance makes Vzz more positive, but uneven p orbitals, which aren't counted, often outweigh it.", "At Y1, Y2, Sn1 and Sn2, a coarser mesh of k-points may change the gradient by up to a quarter, or by 0.04 × 10²¹ V/m² where it is small.", "Where the asymmetry is near 1, Vzz's sign and axis say little."]}, "run_times": {"this_property": ["r²SCAN single point with electric field gradients, 2 runs (14 atoms): 8 s (360 k-points) and 16 s (756 k-points) on 16 vCPUs (AMD EPYC).", "r²SCAN single point (14 atoms, 360 k-points): 16 s on 16 vCPUs (AMD EPYC).", "Together these used 11 vCPU-minutes."]}}